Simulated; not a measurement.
{"formula": "MnRhSb", "space_group": "F-43m", "property": "surface energy and work function", "of": {"face": "(1 0 0)", "terminations": ["half a plane of Rh, with MnSb at 1.53 Å beneath it as cut", "half a plane of Rh, with MnSb at 1.52 Å beneath it as cut"]}, "method": {"name": "r²SCAN on a slab", "program": "dft", "known_error": "In our r²SCAN tests on four faces of Fe and Ni, work functions were 0.25 to 1.0 eV too low, and Fe's mean surface energy matched measurement; other magnets' are untested."}, "notes": ["The slab was started in the crystal's magnetic order, and no other was tried at the face.", "The surface stress is rough: in our test on one face of a metal, it went from 0.8 to 1.9 N/m with the mesh and the thickness.", "The moments are sizes, for each element's outermost atoms, however deep those lie. Each is within a sphere whose radius is about 0.4 of its atom's shortest bond, so a change in that bond at the face changes the value by that alone.", "The cut leaves half of one plane on each side, and a face that ends in a whole plane can have very different values.", "The cut breaks 10.7 Mn–Rh (2.64 Å), 10.7 Mn–Sb (3.05 Å) and 10.7 Rh–Sb (2.64 Å) bonds per nm², for the two new faces together.", "The slab's two sides differ, so its energy and stress are their means, and any pair of numbers is in the order of the terminations.", "The slab is bare and stoichiometric. A learned potential (PET-OMat) chose its cut and starting positions, from which r²SCAN relaxed it, with its middle held. A reconstruction may have been missed, and no other thickness was tried.", "The values leave out spin–orbit coupling.", "The remaining notes are on the crystal's structure and ground state.", "A real form can lie above another if it is made at high pressure or temperature. DFT can also misrank two forms, as r²SCAN puts rutile above anatase, and hcp Co above bcc.", "r²SCAN can give a metal moments that are too large, or that the real one lacks, and can choose the wrong order.", "r²SCAN's large moments on Mn made several metals' volumes over 5% too large in our tests."], "caution": "The crystal's structure or ground state is in some doubt; see the notes after the results.", "values": {"mean_surface_energy_J_per_m2": 1.4, "work_function_eV": [4.2, 4.15], "mean_tensile_surface_stress_averaged_over_directions_N_per_m": 1.2, "outer_atoms_move_out_from_slab_middle_A": [{"Rh": -0.21}, {"Rh": -0.23}], "moment_within_spheres_of_topmost_atoms_μB": [{"Mn": 4.11}, {"Mn": 4.04}], "their_moment_within_spheres_in_the_crystal_μB": [{"Mn": 3.94}, {"Mn": 3.94}]}, "structure": {"cell": {"a": 6.101}, "sites": [["Mn", "4a", 0, 0, 0], ["Rh", "4c", 0.25, 0.25, 0.25], ["Sb", "4b", 0.5, 0.5, 0.5]], "relaxed_in": "r²SCAN", "starting_structure": "a measured one from the Crystallography Open Database", "slab": {"atoms": 24, "thickness_A": 12.2, "surface_cell": {"a": 4.31, "b": 8.63, "gamma": 90.0}}}, "ground_state": {"method": "r²SCAN", "program": "dft", "energy_above_hull_meV_per_atom": 27, "magnetic_order": "ferromagnetic", "kind_of_order_is_decided_in_this_method": false}, "notes_on_the_results": {"notes": ["Another cut of this face gives 1.41 J/m², as the mean of its two sides.", "Another cut of this face gives 1.39 J/m².", "The remaining notes are on the crystal's structure and ground state.", "The crystal lies 27 meV per atom above another structure of this formula, one built by analogy with a form of MnCoSb, in space group Fm-3m.", "The magnetic order is undecided, since the lowest states are too close to rank with confidence."]}, "run_times": {"this_property": ["The learned potential PET-OMat, first guess at the structure, which DFT may not use (3 atoms): 7 s on 4 vCPUs (AMD EPYC).", "The learned potential PET-OMat, screening and relaxations of candidate slabs, 3 runs (at most 96 atoms): from 26 s (1 face) to 68 s (7 faces) on 16 vCPUs (AMD EPYC), summing to 2.0 min.", "r²SCAN relaxation in a fixed cell, 5 runs (spin-polarised, cell with vacuum): from 21 s (12 atoms, 81 k-points, 4 steps) to 71 s (24 atoms, 45 k-points, 5 steps) on 16 vCPUs (AMD EPYC), summing to 3.8 min.", "r²SCAN single point, 7 runs (spin-polarised): from 24 s (12 atoms, 169 k-points, cell with vacuum) to 1.7 min (6 atoms, 2,002 k-points) on 16 vCPUs (AMD EPYC), summing to 6.6 min.", "r²SCAN single point, 3 runs (3 atoms, spin-polarised): from 79 s (3,211 k-points) to 2.5 min (3,627 k-points) on 4 vCPUs (AMD EPYC), summing to 5.3 min.", "Together these used 3.7 vCPU-hours.", "These runs were for 5 cuts of its faces together."]}}